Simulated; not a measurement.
{"formula": "Ag2Zn5", "space_group": "C2/m", "property": "plasma frequency and Fermi velocity", "method": {"name": "r²SCAN", "program": "The DFT code and BoltzTraP2 26.3.1", "known_error": "In our tests on 28 metals, its plasma frequencies missed the measured ones by 13% in the median and were mostly too high, most of all in the magnets Fe and FeSn, at 1.7 and 2.6 times the measured."}, "notes": ["BoltzTraP2 interpolated the bands from 12110 irreducible k-points. The sums over the Fermi surface are at 300 K, without spin–orbit coupling. The plasma frequency is Drude's, unscreened. All electrons are taken to have one mean free path λ, which isn't calculated. Correlations that make electrons heavier are left out."], "structure": {"cell": {"a": 8.814, "b": 3.869, "c": 6.154, "beta": 97.1}, "sites": [["Ag", "4i", 0.428, 0, 0.278], ["Zn", "2a", 0, 0, 0], ["Zn", "4i", 0.145, 0, 0.4264], ["Zn", "4i", 0.2841, 0, 0.8541]], "relaxed_in": "r²SCAN", "starting_structure": "a calculated one from the Alexandria database"}, "values": {"plasma_frequency_eV": 8.12, "rms_fermi_velocity_1e5_m_per_s": 13.9, "resistivity_times_mean_free_path_1e-16_ohm_m2": 10.8, "lowest_plasma_frequency_eV": 6.99, "highest_plasma_frequency_eV": 8.69, "resistivity_times_mean_free_path_along_best_axis_1e-16_ohm_m2": 9.55, "resistivity_times_mean_free_path_along_worst_axis_1e-16_ohm_m2": 13.8}, "ground_state": {"method": "r²SCAN", "program": "dft", "energy_above_hull_meV_per_atom": 34, "magnetic_order": "none"}, "notes_on_the_results": {"notes": ["The plasma frequency is 8.69 eV at 3° from c, 8.55 along b and 6.99 at 3° from the normal to the bc plane, with a root mean square of 8.12. On their own k-mesh, these sums have 0.19 states per eV and atom at the Fermi level.", "The resistivity times λ is 9.55 × 10⁻¹⁶ Ω m² at 3° from c, 9.88 along b and 13.8 at 3° from the normal to the bc plane, with a harmonic mean of 10.8."]}, "run_times": {"this_property": ["r²SCAN single point with band energies, 25 runs (7 atoms, 400 k-points): from 8 s (bands at 320 k-points) to 15 s (bands at 1,009 k-points) on 16 vCPUs (AMD EPYC), summing to 5.2 min.", "BoltzTraP2, band interpolation and Boltzmann transport, 3 runs (7 atoms, 5 bands): from 10 s (216 irreducible k-points) to 16 s (1,513 irreducible k-points) on 4 vCPUs (AMD EPYC), summing to 36 s.", "BoltzTraP2, band interpolation and Boltzmann transport, 2 runs (7 atoms, 5 bands): 63 s (4,193 irreducible k-points) and 9.9 min (12,110 irreducible k-points) on 32 vCPUs (AMD EPYC).", "Together these used 7.3 vCPU-hours."]}}